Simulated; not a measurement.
{"formula": "Cd(BF4)Br", "space_group": "C2/m", "property": "electric field gradients and quadrupole couplings", "method": {"name": "r²SCAN+rVV10", "program": "dft", "known_error": "In our tests on 74 crystals, 83 quadrupole couplings of various elements lay typically 10% from the measured ones, and within 25% four times in five, though small ones can be far off."}, "notes": ["The gradients are for atoms at rest. Vzz is the tensor's principal value of largest size. A coupling is the size of eQVzz/h, for the isotope's tabulated quadrupole moment Q (Stone, IAEA, INDC(NDS)-0833, 2021). A site's number counts its element's sites in the structure's order.", "The remaining notes are on the crystal's structure and ground state.", "The gap of a halide in r²SCAN+rVV10 is typically 25 to 35% too narrow, by our tests."], "caution": "Some of these results are doubtful; see the notes after them.", "values": {"sites": {"Cd": {"Vzz_1e21_V_per_m2": 10.6, "asymmetry": 0.96}, "B": {"Vzz_1e21_V_per_m2": 0.31, "asymmetry": 0.19, "isotope": "11B", "quadrupole_coupling_size_MHz": 0.307, "highest_NQR_line_MHz": 0.154}, "Br": {"Vzz_1e21_V_per_m2": -25.0, "asymmetry": 0.75, "Vzz_axis": "along b", "isotope": "79Br", "quadrupole_coupling_size_MHz": 186, "highest_NQR_line_MHz": 102}, "F1": {"Vzz_1e21_V_per_m2": 16.9, "asymmetry": 0.07}, "F2": {"Vzz_1e21_V_per_m2": 16.0, "asymmetry": 0.12}, "F3": {"Vzz_1e21_V_per_m2": 16.9, "asymmetry": 0.07}}}, "structure": {"cell": {"a": 9.948, "b": 6.842, "c": 7.531, "beta": 118.66}, "sites": [["Cd", "4i", 0.192, 0, 0.1809], ["B", "4i", 0.4019, 0, 0.7082], ["Br", "4i", 0.0692, 0, 0.794], ["F", "4i", 0.3664, 0, 0.5013], ["F", "4i", 0.4386, 0, 0.1741], ["F", "8j", 0.1625, 0.334, 0.2552]], "relaxed_in": "r²SCAN+rVV10", "starting_structure": "a calculated one from the Alexandria database"}, "ground_state": {"method": "r²SCAN+rVV10", "program": "dft", "energy_above_hull_meV_per_atom": 66, "magnetic_order": "none"}, "notes_on_the_results": {"notes": ["By Löwdin's projections, Br's p orbital along the axis of Vzz holds 1.97 electrons, and the two across it 1.79 each on average. These counts move charge from anions to cations, so they compare only between sites with like neighbours, and to about 0.03 electron. In our tests an imbalance of under 0.2 electron followed the gradient poorly.", "Where the asymmetry is near 1, Vzz's sign and axis say little.", "The remaining notes are on the crystal's structure and ground state.", "The crystal's relaxation moved far from the starting structure.", "The crystal's strongest bonds, judged by their lengths, formed layers before its relaxation, and now form a three-dimensional network.", "Started from a learned potential's guess instead, DFT relaxes the crystal into another form, with space group C2/m and 17.46 Å³ per atom, which is 4 meV per atom lower."]}, "run_times": {"this_property": ["r²SCAN+rVV10 single point with electric field gradients (14 atoms, 180 k-points): 11 s on 16 vCPUs (Intel Xeon).", "r²SCAN+rVV10 single point (14 atoms, 180 k-points): 10 s on 16 vCPUs (Intel Xeon).", "Together these used 5.6 vCPU-minutes."]}}